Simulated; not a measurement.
{"conductor": "CoSi (B20)", "space_group": "P2_13 (198)", "shape": "a free-standing (100) film with both faces ending in Co and Si that, as cut, lies 1.32 Å above the next layer, of Co and Si", "atoms_in_the_bare_cut's_repeat": "Co4Si4", "nominal_thickness_nm_at_r²SCAN's_lattice": 0.44, "series": ["The (100) films of CoSi (B20) with both faces ending in Co and Si that, as cut, lies 1.32 Å above the next layer, of Co and Si"], "about": "The ballistic conductance counts the channels that are open along the current, with the atoms at rest. It's the most that this perfect periodic structure could pass, with ideal contacts, and isn't a resistivity: a real line conducts far less once it's longer than a mean free path, and roughness can scatter its surface's states most.", "method": "Plane-wave PAW DFT in VASP, in r²SCAN, PBEsol and RPBE, at 450 eV, with the datasets Si and Co, about 15 Å of vacuum and no dipole correction. The structure is r²SCAN's, and in PBEsol and RPBE it's scaled evenly to that method's own bulk volume, without being relaxed again. The self-consistent run, which gives the work function, has a Gaussian smearing of 0.06 eV, and k-points that span 60 Å or more. In its fixed potential we took the bands and their slopes at 622 k-points in r²SCAN, on a mesh that is 2 times as fine near the Fermi level. Our own script then continued each level linearly across its cell of that mesh, found the chemical potential at 300 K, and averaged the number of open channels over the electrons' energies. The bulk's values are calculated likewise, along the same direction. The nominal thickness is that of a layer that holds the conductor's atoms at the bulk's mean volume for an atom. The excess energy is at 0 K, over as much of the bulk crystal as its atoms make. 1 fΩ m² is 10⁻¹⁵ Ω m², and one quantum is 77.5 µS.", "structure_found_by": "It's a flat cut through the crystal. It keeps r²SCAN's bulk lattice along its plane, in the shortest repeat. PBEsol relaxed all its atoms, both as cut and from a shaken start with no symmetry. The shaken one ended no lower, to within 5 meV, so r²SCAN then relaxed the other. Longer repeats and other packings weren't searched, so it needn't be the lowest form, and a real film might reconstruct or break up. r²SCAN's relaxation has 0.1 eV of smearing, and k-points that span 40 Å or more. With those it also tried a start with parallel moments and one with mixed signs. The cell is 0.312 eV lower with moments, so it was relaxed again with them, and the other methods start from those. Each method's final run also started from larger moments, whose state is taken, with no further relaxation, if it's over 3 meV lower. Another magnetic order may be lower still.", "tests": "Our sums gave free electrons' exact conductance within 1% in one, two and three dimensions, but they can miscount at a node or a small gap, usually upwards, unless the mesh there is very fine. Several metals' bulk conductances are within about 1% of those that a second code, our DFT code, gave by another method, and CoSi's and CuAl2's within 3%. A finer mesh moved most tested bulks' by at most about 1%. In seven films, of Cu, Ru, Mo, NiAl, MoP, CoSi and NbAs, a cutoff of 600 eV, 5 Å more vacuum, denser k-points or a finer mesh for the bands moved r²SCAN's conductance by at most 1.1%, its excess energy by 0.4% and its work function by 0.03 eV (0.7%). ", "lab_check": "The conductance hasn't been checked against measurements. The work functions missed our check, on 24 clean faces of ten elements, in films of 1.5 nm or more, against Derry, Kern and Worth's recommended values (as arXiv:1902.07811 quotes them). On average r²SCAN's were 0.28 eV (5.9%) off, PBEsol's 0.20 eV (4.2%) and RPBE's 0.41 eV (8.7%), mostly too low, where our mark was 5%. Their changes between faces were 38 to 43% off, against a mark of 35%, though about 89% had the right sign.", "doubts": ["Some of these results are doubtful; see the notes after them."], "results": {"r²SCAN": {"ballistic_conductance_along": {"[010]": {"in_quanta_of_2e2_over_h_per_nm_of_width": 1.08, "per_area_of_the_cross_section_per_fOhm_m2": 0.19, "the_bulk's_per_fOhm_m2": 0.0657, "over_the_bulk's": 2.89, "quanta_with_the_chemical_potential_shifted_by_eV": {"-0.2": 1.33, "-0.1": 1.2, "+0.1": 1.08, "+0.2": 1.76}, "percent_in_the_up_spin": 57, "conductivity_over_the_bulk's_if_all_states_had_one_lifetime": 4.57}, "[001]": {"in_quanta_of_2e2_over_h_per_nm_of_width": 1.52, "per_area_of_the_cross_section_per_fOhm_m2": 0.269, "the_bulk's_per_fOhm_m2": 0.0657, "over_the_bulk's": 4.1, "quanta_with_the_chemical_potential_shifted_by_eV": {"-0.2": 1.35, "-0.1": 1.47, "+0.1": 1.68, "+0.2": 2.43}, "percent_in_the_up_spin": 59, "conductivity_over_the_bulk's_if_all_states_had_one_lifetime": 7.4}}, "density_of_states_at_the_chemical_potential_per_eV_and_atom_of_the_conductor": 0.211, "the_bulk's_density_of_states": 0.141, "work_function_eV": 4.77, "excess_energy_eV_per_atom": 0.755, "excess_energy_per_nominal_surface_J_m2": 2.52, "moments_in_the_atoms'_spheres_muB": {"least": -0.03, "most": 1.32, "sum": 3.84}}, "PBEsol": {"lengths_scaled_by": 1.0007, "ballistic_conductance_along": {"[010]": {"in_quanta_of_2e2_over_h_per_nm_of_width": 3.2, "per_area_of_the_cross_section_per_fOhm_m2": 0.566, "the_bulk's_per_fOhm_m2": 0.0757, "over_the_bulk's": 7.48, "quanta_with_the_chemical_potential_shifted_by_eV": {"-0.2": 2.92, "-0.1": 3.28, "+0.1": 2.74, "+0.2": 2.5}, "percent_in_the_up_spin": 45, "conductivity_over_the_bulk's_if_all_states_had_one_lifetime": 8.18}, "[001]": {"in_quanta_of_2e2_over_h_per_nm_of_width": 3.75, "per_area_of_the_cross_section_per_fOhm_m2": 0.663, "the_bulk's_per_fOhm_m2": 0.0757, "over_the_bulk's": 8.76, "quanta_with_the_chemical_potential_shifted_by_eV": {"-0.2": 2.53, "-0.1": 3.01, "+0.1": 4.0, "+0.2": 3.58}, "percent_in_the_up_spin": 45, "conductivity_over_the_bulk's_if_all_states_had_one_lifetime": 10.2}}, "density_of_states_at_the_chemical_potential_per_eV_and_atom_of_the_conductor": 0.889, "the_bulk's_density_of_states": 0.159, "work_function_eV": 4.82, "excess_energy_eV_per_atom": 0.875, "excess_energy_per_nominal_surface_J_m2": 2.91, "moments_in_the_atoms'_spheres_muB": {"least": -0.01, "most": 0.51, "sum": 1.06}}, "RPBE": {"lengths_scaled_by": 1.0161, "ballistic_conductance_along": {"[010]": {"in_quanta_of_2e2_over_h_per_nm_of_width": 3.01, "per_area_of_the_cross_section_per_fOhm_m2": 0.523, "the_bulk's_per_fOhm_m2": 0.0754, "over_the_bulk's": 6.94, "quanta_with_the_chemical_potential_shifted_by_eV": {"-0.2": 1.92, "-0.1": 2.42, "+0.1": 2.72, "+0.2": 2.07}, "percent_in_the_up_spin": 47, "conductivity_over_the_bulk's_if_all_states_had_one_lifetime": 7.39}, "[001]": {"in_quanta_of_2e2_over_h_per_nm_of_width": 3.05, "per_area_of_the_cross_section_per_fOhm_m2": 0.53, "the_bulk's_per_fOhm_m2": 0.0754, "over_the_bulk's": 7.04, "quanta_with_the_chemical_potential_shifted_by_eV": {"-0.2": 2.58, "-0.1": 2.93, "+0.1": 3.22, "+0.2": 3.07}, "percent_in_the_up_spin": 53, "conductivity_over_the_bulk's_if_all_states_had_one_lifetime": 8.66}}, "density_of_states_at_the_chemical_potential_per_eV_and_atom_of_the_conductor": 0.925, "the_bulk's_density_of_states": 0.172, "work_function_eV": 4.63, "excess_energy_eV_per_atom": 0.697, "excess_energy_per_nominal_surface_J_m2": 2.25, "moments_in_the_atoms'_spheres_muB": {"least": -0.01, "most": 1.03, "sum": 2.8}}, "PBEsol+SOC": {"no_result": "It's magnetic in PBEsol, and we added spin–orbit coupling only where there are no moments."}}, "agreement_on_the_conductance_per_area": {"[010]": {"range_across_methods_as_percent_of_their_mean": 88, "it_is": "above the bulk's in every method"}, "[001]": {"range_across_methods_as_percent_of_their_mean": 81, "it_is": "above the bulk's in every method"}}, "inside_the_film": {"about": "In r²SCAN. The shares of the conductance along [010] weigh each state by its projections on the atoms' spheres, which favour d orbitals.", "layers": 8, "spacings_of_the_top_layers_in_the_bulk_and_here_A": [[0.047, 0.154], [1.277, 1.036], [0.047, -0.04]], "percent_of_the_conductance_by_layer_from_the_top": [["Si", 4.1], ["Co", 19.5], ["Co", 23.7], ["Si", 2.6], ["Si", 2.6], ["Co", 23.7], ["Co", 19.5], ["Si", 4.1]]}, "structure_in_r²SCAN": {"repeat_A": [[4.3833, 0.0, 0.0], [0.0, 4.3833, 0.0]], "currents'_directions": {"[010]": [1.0, 0.0, 0.0], "[001]": [0.0, 1.0, 0.0]}, "atoms_A": [["Si", 3.511, 3.739, 7.564], ["Co", 2.941, 1.546, 7.718], ["Co", 0.627, 5.013, 8.754], ["Si", 1.407, 2.852, 8.714], ["Si", 2.976, 5.043, 9.886], ["Co", 3.756, 2.821, 9.846], ["Co", 1.442, 3.738, 10.882], ["Si", 0.872, 1.547, 11.036]], "their_moments_muB": [-0.03, 1.33, 0.66, -0.03, -0.03, 0.66, 1.33, -0.03]}, "notes_on_the_results": {"doubts": ["It has moments in r²SCAN, unlike the bulk in these runs. r²SCAN tends to overestimate a metal's moments, so they may be too large or spurious.", "The methods differ by over half on the largest moment, which is part of their spread."]}, "run_times": ["r²SCAN relaxation of a bulk crystal, in VASP, 2 runs (8 atoms): 38 to 70 s each on 16 vCPUs (AMD EPYC).", "r²SCAN bands of a bulk crystal, in VASP (8 atoms): 986 s on 32 vCPUs (Intel Xeon).", "PBEsol relaxation of a bulk crystal, in VASP, 2 runs (8 atoms): 15 to 37 s each on 16 vCPUs (AMD EPYC).", "PBEsol bands of a bulk crystal, in VASP (8 atoms): 560 s on 32 vCPUs (AMD EPYC).", "RPBE relaxation of a bulk crystal, in VASP, 2 runs (8 atoms): 25 to 71 s each on 16 vCPUs (AMD EPYC).", "RPBE bands of a bulk crystal, in VASP (8 atoms): 476 s on 32 vCPUs (Intel Xeon).", "PBEsol bands with spin–orbit coupling of a bulk crystal, in VASP (8 atoms): 2,521 s on 32 vCPUs (AMD EPYC).", "PBEsol relaxation of a film, in VASP, 2 runs (8 atoms): 259 to 306 s each on 16 vCPUs (Intel Xeon).", "r²SCAN relaxation of a film, in VASP, 2 runs (8 atoms): 314 to 710 s each on 16 vCPUs (AMD EPYC, Intel Xeon).", "r²SCAN single point of a film, in VASP, 3 runs (8 atoms): 334 to 768 s each on 16 vCPUs (AMD EPYC, Intel Xeon).", "r²SCAN relaxation of a film, in VASP, which ended unfinished (8 atoms): 904 s on 16 vCPUs (AMD EPYC).", "r²SCAN bands of a film, in VASP (8 atoms): 5,347 s on 16 vCPUs (AMD EPYC).", "r²SCAN single point of a bulk crystal, in VASP (8 atoms): 175 s on 16 vCPUs (AMD EPYC).", "PBEsol bands of a film, in VASP (8 atoms): 1,033 s on 16 vCPUs (Intel Xeon).", "PBEsol single point of a film, in VASP (8 atoms): 242 s on 16 vCPUs (AMD EPYC).", "PBEsol single point of a bulk crystal, in VASP (8 atoms): 135 s on 16 vCPUs (Intel Xeon).", "RPBE bands of a film, in VASP (8 atoms): 758 s on 16 vCPUs (AMD EPYC).", "RPBE single point of a film, in VASP (8 atoms): 210 s on 16 vCPUs (AMD EPYC).", "RPBE single point of a bulk crystal, in VASP (8 atoms): 84 s on 16 vCPUs (AMD EPYC)."]}